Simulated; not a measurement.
{"formula": "BeP2", "space_group": "P4_12_12", "property": "second-order optical susceptibility", "method": {"name": "the symmetry of the structure as r²SCAN relaxed it, within 0.03 Å", "program": "dft", "known_error": "It is exact for that structure, but the relaxation can lose a weak distortion, and can't find one that the starting structure's symmetry forbids."}, "notes": ["It is zero at low frequency, since the point group allows only d₁₄ = −d₂₅, which Kleinman's symmetry forbids there. At higher frequencies d₁₄ needn't be zero.", "The remaining notes are on the crystal's structure and ground state.", "The gap in r²SCAN is typically 20 to 30% too narrow, by our tests."], "values": {"powder_d_pm_per_V": 0.0, "largest_d_with_pump_and_harmonic_polarised_alike_pm_per_V": 0.0}, "structure": {"cell": {"a": 4.798, "c": 17.114}, "sites": [["Be", "8b", 0.1467, 0.343, 0.303], ["P", "8b", 0.0083, 0.9827, 0.6257], ["P", "8b", 0.1696, 0.6798, 0.0525]], "relaxed_in": "r²SCAN", "starting_structure": "a guess, made by putting other elements into another crystal's structure, and relaxing or resizing it with learned potentials"}, "ground_state": {"method": "r²SCAN", "program": "dft", "energy_above_hull_meV_per_atom": 22, "magnetic_order": "none"}, "notes_on_the_results": {"notes": ["The remaining notes are on the crystal's structure and ground state.", "The crystal lies 22 meV per atom above another structure of this formula, one from the Materials Project in space group C2/c."]}}